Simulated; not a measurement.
{"formula": "Tl2Hg3Te4", "space_group": "C2/c", "property": "relaxed structure and ground state", "method": {"name": "AM05", "program": "VASP 6.6.1", "in_general": "The crystal is relaxed with density functional theory in VASP, a plane-wave PAW code, using AM05, a GGA functional, with spin. DFT starts from a learned potential's guess (PET-MAD or PET-OMat) where that lies near the starting structure, and from the starting structure too where the guess goes far. A few collinear magnetic orders are tried wherever a moment survives, and the relaxation keeps the starting symmetry unless such an order lowers it. All this is at 0 K, for perfectly ordered crystals, without zero-point energy, spin–orbit coupling, a Hubbard U or long-range dispersion forces. VASP gives the energies, forces and stresses, and our own optimiser moves the atoms and the cell, with the stress corrected for the finite cutoff.", "caveats": ["Spin–orbit coupling, which is left out, may narrow or close this gap. In our tests on 202 insulators with thallium, pooled over methods from PBE and r²SCAN to hybrids and G₀W₀, it took 0.15 eV off the gap in the median, and up to 1.0."]}, "structure": {"cell": {"a": 12.823, "b": 7.402, "c": 13.921, "beta": 118.36}, "sites": [["Tl", "8f", 0.1609, 0.0858, 0.046], ["Hg", "4e", 0, 0.1391, 0.25], ["Hg", "8f", 0.0617, 0.3748, 0.6465], ["Te", "8f", 0.1053, 0.3658, 0.4372], ["Te", "8f", 0.1866, 0.0934, 0.7698]], "relaxed_in": "AM05", "starting_structure": "a measured one from the Crystallography Open Database", "before_relaxation": {"space_group": "C2/c", "cell": {"a": 12.648, "b": 7.357, "c": 13.701, "beta": 117.48}, "sites": [["Tl", "8f", 0.1516, 0.0912, 0.0383], ["Hg", "4e", 0, 0.1381, 0.25], ["Hg", "8f", 0.0692, 0.3858, 0.6519], ["Te", "8f", 0.1053, 0.3702, 0.4337], ["Te", "8f", 0.185, 0.0987, 0.7702]]}}, "values": {"volume_Å3_per_atom": 32.3, "density_g_per_cm3": 8.69, "formation_energy_eV_per_atom": -0.185, "band_gap_eV": 0.51, "least_direct_gap_eV": 0.51, "magnetic_order": "none"}, "measured": ["Measured at an unlisted temperature: a = 12.648 Å, b = 7.357 Å, c = 13.701 Å and β = 117.48° (Johnsen et al., Chemistry of Materials, 2011; COD 4000819). The relaxed volume is 2.8% larger. In the measured cell, the relaxed fractional coordinates put every atom within 0.13 Å of its measured place."], "notes_on_the_results": {"notes": ["Relaxed Tl₂Hg₃Te₄: space group C2/c, 18 atoms in the primitive cell, 32.30 Å³ per atom, 8.69 g/cm³", "Neighbours: Tl has 4 Te at 3.26 to 3.60 Å and 1 Hg at 3.56 Å [TlTe₄, all to one side, with angles of 64 to 155°; 2 more Te at 4.01 to 4.09 Å]. Hg1 has 4 Te (2 at 2.84 and 2 at 2.85 Å) [HgTe₄ tetrahedron, angles 105 to 117°]. Hg2 has 4 Te (2 at 2.69, 1 at 3.22 and 1 at 3.29 Å, the nearest two 160° apart) and 1 Tl at 3.56 Å [HgTe₄, with angles of 77 to 160°]. Te1 has 3 Hg (1 at 2.69, 1 at 2.84 and 1 at 3.22 Å, the nearest two 95° apart) and 2 Tl at 3.32 and 3.60 Å. Te2 has 3 Hg (1 at 2.69, 1 at 2.85 and 1 at 3.29 Å, the nearest two 101° apart) and 2 Tl at 3.26 and 3.36 Å. The shortest Hg–Hg distance is 3.89 Å and Tl–Tl 3.91 Å.", "DFT ends in this structure both from the starting structure and from a learned potential's guess.", "Formation energy: −0.185 eV per atom, from hcp Tl (space group P6_3/mmc), solid Hg (space group R-3m) and trigonal Te (space group P3_121).", "Magnetism: no moments survive from a start with parallel spins.", "Band gap (AM05): 0.51 eV, direct, at Γ. Spin–orbit coupling, which is left out, may narrow or close this gap. In our tests on 202 insulators with thallium, pooled over methods from PBE and r²SCAN to hybrids and G₀W₀, it took 0.15 eV off the gap in the median, and up to 1.0."]}, "run_times": {"this_calculation": ["VASP, AM05 single point, 4 runs (18 atoms): from 84 s (15 k-points, spin-polarised, light settings) to 7.3 min (4×4×4 k-mesh) on 32 vCPUs, summing to 15 min.", "The learned potential PET-OMat, finite-difference Hessian to precondition DFT's relaxation, 3 runs (18 atoms): 10 to 12 s each on 4 vCPUs (AMD EPYC), summing to 34 s.", "VASP, AM05 relaxation, 3 runs (18 atoms, 6 steps): from 6.0 min (15 k-points) to 14 min (48 k-points) on 32 vCPUs, summing to 30 min.", "VASP, AM05 single point with band energies (18 atoms, 48 k-points, bands at 96 k-points): 19 min on 32 vCPUs (Intel Xeon).", "Together these used 34 vCPU-hours."]}}